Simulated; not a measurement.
{"formula": "Li2W2O7", "space_group": "P-1", "property": "band gap", "method": {"name": "HSE06, without phonons or spin–orbit coupling, but for the values that name the coupling", "program": "dft"}, "notes": ["HSE06's band edges were sought on its k-mesh, at points where the ground state's bands lie at or near their edges, and where its own levels pointed to a narrower gap. So a place that symmetry doesn't fix is usually taken from those bands, and is only rough.", "The change that spin–orbit coupling makes to the gap is from HSE06 made self-consistent with it.", "Coordinates of k are in the reciprocal axes of the conventional cell."], "caution": "The crystal's structure or ground state is in some doubt; see the notes after the results.", "values": {"band_gap_eV": 5.13, "gap_type": "indirect", "valence_top_at": "zone-boundary point k = (0.5, 0.5, 0)", "conduction_bottom_at": "zone-boundary point k = (0.5, 0.5, 0.5)", "least_direct_gap_eV": 5.2, "least_direct_gap_at": "near k = (0.44, 0.33, 0.2)", "band_gap_with_spin_orbit_eV": 5.11, "least_direct_gap_with_spin_orbit_eV": 5.17}, "measured": ["Measured: band gap 4.03 eV (powder, UV-Vis diffuse reflectance).", "Measured: optical gap 4.03 eV (powder, absorption onset in UV-Vis diffuse reflectance)."], "structure": {"cell": {"a": 5.06, "b": 7.049, "c": 8.33, "alpha": 69.66, "beta": 77.44, "gamma": 84.82}, "sites": [["Li", "2i", 0.3093, 0.2394, 0.4046], ["Li", "2i", 0.1409, 0.5024, 0.7666], ["W", "2i", 0.1873, 0.9507, 0.8354], ["W", "2i", 0.3017, 0.7466, 0.3221], ["O", "2i", 0.0497, 0.1063, 0.6323], ["O", "2i", 0.0799, 0.7118, 0.8679], ["O", "2i", 0.1801, 0.9144, 0.0749], ["O", "2i", 0.1789, 0.5217, 0.3201], ["O", "2i", 0.3553, 0.6868, 0.5362], ["O", "2i", 0.3529, 0.2522, 0.7999], ["O", "2i", 0.4607, 0.0623, 0.266]], "relaxed_in": "r²SCAN", "starting_structure": "a calculated one from the Materials Project"}, "ground_state": {"method": "r²SCAN", "program": "dft", "energy_above_hull_meV_per_atom": 0, "band_gap_eV": 4.06, "band_gap_with_spin_orbit_eV": 4.03, "magnetic_order": "none"}, "notes_on_the_results": {"notes": ["The remaining notes are on the crystal's structure and ground state.", "The crystal's relaxation moved far from the starting structure."], "on_the_method": {"known_error": "In our tests on 35 oxides of early transition metals to which it gave over 4 eV, HSE06's gap was always wider than the measured one, mostly an edge of absorption, by 1.0 eV on average."}}, "run_times": {"this_property": ["HSE06 single point with band energies, 2 runs (22 atoms): 15 s (18 k-points, bands at 3 k-points) and 22 s (24 k-points, bands at 6 k-points) on 16 vCPUs (AMD EPYC).", "HSE06+SOC single point with band energies (22 atoms, 18 k-points, bands at 3 k-points): 2.0 min on 16 vCPUs (AMD EPYC).", "Together these used 41 vCPU-minutes."]}}